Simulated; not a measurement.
{"formula": "SrCaGa4O8", "space_group": "Imm2", "property": "piezoelectric response", "method": {"name": "r²SCAN, from the Berry phases and stresses of strained cells, the Born charges and the vibrations at Γ, at 0 K", "program": "dft", "known_error": "In our tests of r²SCAN on three crystals like wurtzite, d₃₃ was 2 to 20% from the measured one, and a soft crystal's coefficients, or those whose electrons' and atoms' parts largely cancel, can be much further off."}, "notes": ["The coefficients are the independent ones of one domain, in Voigt's notation, with x along a and y in the plane of a and b. e is for a held strain, and d for a free crystal. Both change sign in the inverted crystal.", "The remaining notes are on the crystal's structure and ground state.", "The gap in r²SCAN is typically 20 to 30% too narrow, by our tests."], "values": {"largest_longitudinal_e_C_per_m2": 1.35, "largest_longitudinal_d_pC_per_N": 12.1, "largest_shear_d_pC_per_N": 15.1, "size_of_hydrostatic_d_pC_per_N": 3.3, "largest_longitudinal_g_mV_m_per_N": 111, "largest_thickness_coupling_k2_percent": 11.1, "largest_shear_thickness_coupling_k2_percent": 6.3, "largest_clamped_film_e31f_C_per_m2": 0.94, "largest_harvesting_figure_GPa": 8.6, "e_C_per_m2": {"e15": -0.01, "e24": -0.61, "e31": 0.11, "e32": 0.31, "e33": -1.35}, "d_pC_per_N": {"d15": -0.3, "d24": -15.1, "d31": 2.5, "d32": 6.3, "d33": -12.1}, "elastic_constants_GPa": {"C11": 147, "C12": 55.0, "C13": 50.1, "C22": 171, "C23": 74.5, "C33": 161, "C44": 40.3, "C55": 36.9, "C66": 36.6}}, "structure": {"cell": {"a": 8.07, "b": 9.107, "c": 5.145}, "sites": [["Sr", "2a", 0, 0, 0], ["Ca", "2b", 0, 0.5, 0.4374], ["Ga", "8e", 0.2124, 0.333, 0.9683], ["O", "4c", 0.1871, 0, 0.5943], ["O", "4d", 0, 0.3252, 0.0955], ["O", "8e", 0.2104, 0.3398, 0.6103]], "relaxed_in": "r²SCAN", "starting_structure": "a calculated one, made by putting other elements into a structure from the Materials Project or the Crystallography Open Database and relaxing it with the learned potential PET-OMat"}, "ground_state": {"method": "r²SCAN", "program": "dft", "energy_above_hull_meV_per_atom": 12, "magnetic_order": "none"}, "notes_on_the_results": {"notes": ["The longitudinal e is largest in size along c, at −1.35 C/m². Of that, +0.45 comes from the electrons with the atoms held, and −1.80 from the atoms' shifts.", "A plate's most nearly longitudinal thickness vibration has a coupling k² of up to 11.1%, with the plate's normal along c. Along it, the static permittivity with the cell held is 10.2, and the stiffness against stretching is 161 GPa. A shear thickness vibration's k² is up to 6.3%, with the normal along (x, y, z) = (0.00, 0.86, 0.51). Its motion is along (x, y, z) = (0.00, −0.50, 0.87), with an e of 0.63 C/m² in size and a stiffness at zero field of 44.5 GPa. The static permittivity along that normal is 15.1.", "In a film that its substrate holds in the plane, the transverse coefficient e₃₁,f, which is the charge on its faces for a stretch in the plane, is up to 0.94 C/m² in size, with the film's normal along c. With that normal, e₃₁,f is +0.94 C/m² for a stretch along (x, y, z) = (0.00, 1.00, 0.00), against +0.53 for one across that. Of the +0.94, −0.45 comes from the electrons with the atoms held, and +1.39 from the atoms' shifts. The harvesting figure e₃₁,f²/ε is up to 8.6 GPa, with the normal along c, where the film's relative permittivity is 11.5.", "In size, the largest longitudinal d is 12.1 pC/N, along c. The largest voltage coefficient g of a plate with electrodes on its faces, which is d over the free crystal's permittivity, both along its normal, is 111 mV m/N, along c. The largest shear coefficient of any cut is 15.1 pC/N in size, with the field along b, and the shear in a plane that contains the field. The hydrostatic coefficient, which is the polarisation that an equal pressure on all sides gives, is 3.3 pC/N in size. For a field along the polar axis, in whichever sense gives the larger result, the least of the three principal strain coefficients is −6.3 pC/N."]}, "run_times": {"this_property": ["r²SCAN DFPT Γ-point phonons, permittivity and Born charges with their ground state (14 atoms, 45 k-points, further k-points of its own for the field's response): 20 s on 16 vCPUs (AMD EPYC).", "r²SCAN single point with Berry-phase polarisation, 7 runs (14 atoms, 5×5×5 k-mesh): 16 to 27 s each on 4 vCPUs (AMD EPYC), summing to 2.7 min.", "Together these used 16 vCPU-minutes."]}}